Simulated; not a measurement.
{"formula": "LaNiPdSb2", "space_group": "P4/nmm", "property": "optical response and colour of a metal", "method": {"name": "r²SCAN", "program": "dft", "known_error": "In our tests on 21 metals, its reflectance near 633 nm missed the measured one by 4 percentage points in the median, but by 19 to 28 in copper, TiN and AuAl₂, and in an earlier test by 38 in VN."}, "notes": ["The spectrum is that of independent particles, without local fields or spin–orbit coupling. The free electrons' damping isn't calculated, but taken as 0.1 eV. The transitions between bands are smeared by 0.1 eV, and their lifetimes, which would smooth peaks and dips, are left out.", "A reflectance is a flat surface's at normal incidence, and the colour is that of its mirror reflection in daylight. They and ε are means over polarisations. The film is free-standing and has that mean ε, and the sunlight is AM1.5G. The sphere is far smaller than the wavelength, and a value for a range is a mean over photon energy.", "r²SCAN misplaces the f levels of La, so the transitions from or to them are unreliable.", "The lowest plasmon is taken as the first energy at which ε₁ rises through zero with an ε₂ under 2, or under 5 if that zero is sharp. The strongest peak of energy loss can lie far higher. Over 8 eV ε₁ often grazes zero, so the plasmon can be many eV wide, and another zero could have counted. Its energy hasn't been tested against measurement."], "structure": {"origin_choice": 2, "cell": {"a": 4.61, "c": 10.082}, "sites": [["La", "2c", 0.25, 0.25, 0.2486], ["Ni", "2c", 0.25, 0.25, 0.6113], ["Pd", "2a", 0.75, 0.25, 0], ["Sb", "2b", 0.75, 0.25, 0.5], ["Sb", "2c", 0.25, 0.25, 0.8598]], "relaxed_in": "r²SCAN", "starting_structure": "a calculated one from the Open Quantum Materials Database"}, "values": {"unscreened_plasma_energy_of_free_electrons_eV": 3.73, "least_unscreened_plasma_energy_over_polarisations_eV": 2.99, "polarisation_of_plasmon_and_onset": "across c", "lowest_plasmon_eV": 14.5, "interband_onset_eV": null, "reflectance_percent": {"450 nm": 45, "550 nm": 46, "633 nm": 49, "650 nm": 50}, "permittivity_at_633_nm": {"ε1": 0.81, "ε2": 16}, "interband_ε2": {"0.5 eV": 62, "0.75 eV": 48, "1 eV": 29, "1.25 eV": 15, "1.5 eV": 16, "2 eV": 16, "3 eV": 12, "5 eV": 8.0}, "colour_CIELAB": {"L*": 74, "a*": 2, "b*": 2, "C*": 3}, "sunlight_absorbed_by_an_opaque_piece_percent": 46, "daylight_through_a_10_nm_film_percent": 30, "width_of_hyperbolic_range_eV": 0.0, "absorption_of_a_small_sphere_in_water_um2_per_um3": {"400 to 700 nm": 17, "700 to 1350 nm": 7.4}, "mean_interband_ε2_from_800_to_2500_nm": 31}, "ground_state": {"method": "r²SCAN", "program": "dft", "energy_above_hull_meV_per_atom": 0, "magnetic_order": "none"}, "notes_on_the_results": {"notes": ["The free electrons' plasma energy is 3.73 eV (4.0 across c and 3.0 along c). The plasmon is given for light polarised across c, where the crystal conducts best. That polarisation's ε₁ first rises through zero at 1.36 eV, but with an ε₂ of 18 that is too damped to count as a plasmon. The lowest zero that is sharp, or has little loss, is the plasmon at 14.50 eV.", "For light polarised across c, the ε₂ of the transitions between bands is already over 1 at 0.3 eV, the lowest energy that is looked at, so no onset is given. A clear window, in which it stays under 1 just above the plasmon, is looked for only where the plasmon lies under 5 eV.", "At 633 nm, depending on the polarisation, it reflects 52% across c and 44% along c, a contrast of 8 points.", "The absorption of a small sphere of it in water has no strong, clear peak between 0.5 and 5 eV, but rises to 54 μm² per μm³ by 5 eV. The sphere's plasmon needs ε₁ near −3.5 and a small ε₂.", "From 3.81 eV to 6.04 eV, ε₁ is negative for one polarisation and positive for another, and that is the widest of several such stretches. But to count as hyperbolic it has to be larger in size than ε₂ in both, and no such range is 0.05 eV wide. Within that stretch it comes nearest at 4.50 eV, where ε is −1.1 + 7.4i across c and 1.1 + 6.8i along c."]}, "run_times": {"this_property": ["r²SCAN single point with independent-particle optics (10 atoms, 294 k-points, 105 empty bands, k·p interpolation between the k-points): 42 min on 4 vCPUs (Intel Xeon)."]}}